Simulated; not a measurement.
{"formula": "Ti2Pt9Al", "space_group": "P4/mmm", "property": "optical response and colour of a metal", "method": {"name": "r²SCAN", "program": "dft", "known_error": "In our tests on 21 metals, its reflectance near 633 nm missed the measured one by 4 percentage points in the median, but by 19 to 28 in copper, TiN and AuAl₂, and in an earlier test by 38 in VN."}, "notes": ["The spectrum is that of independent particles, without local fields or spin–orbit coupling. The free electrons' damping isn't calculated, but taken as 0.1 eV. The transitions between bands are smeared by 0.1 eV, and their lifetimes, which would smooth peaks and dips, are left out.", "A reflectance is a flat surface's at normal incidence, and the colour is that of its mirror reflection in daylight. They and ε are means over polarisations. The film is free-standing and has that mean ε, and the sunlight is AM1.5G. The sphere is far smaller than the wavelength, and a value for a range is a mean over photon energy.", "The lowest plasmon is taken as the first energy at which ε₁ rises through zero with an ε₂ under 2, or under 5 if that zero is sharp."], "structure": {"cell": {"a": 3.911, "c": 11.723}, "sites": [["Ti", "2g", 0, 0, 0.3302], ["Pt", "1c", 0.5, 0.5, 0], ["Pt", "2e", 0, 0.5, 0.5], ["Pt", "2h", 0.5, 0.5, 0.3337], ["Pt", "4i", 0, 0.5, 0.1682], ["Al", "1a", 0, 0, 0]], "relaxed_in": "r²SCAN", "starting_structure": "a calculated one from the Alexandria database"}, "values": {"unscreened_plasma_energy_of_free_electrons_eV": 2.93, "polarisation_of_plasmon_and_onset": "none, as they are those of the mean ε", "lowest_plasmon_eV": null, "interband_onset_eV": null, "reflectance_percent": {"450 nm": 63, "550 nm": 64, "633 nm": 60, "650 nm": 59}, "permittivity_at_633_nm": {"ε1": 19, "ε2": 39}, "interband_ε2": {"0.5 eV": 20, "0.75 eV": 34, "1 eV": 49, "1.25 eV": 36, "1.5 eV": 33, "2 eV": 40, "3 eV": 28, "5 eV": 7.0}, "colour_CIELAB": {"L*": 83, "a*": -2, "b*": 0, "C*": 3}, "sunlight_absorbed_by_an_opaque_piece_percent": 39, "daylight_through_a_10_nm_film_percent": 9, "width_of_hyperbolic_range_eV": 0.0, "absorption_of_a_small_sphere_in_water_um2_per_um3": {"400 to 700 nm": 7.1, "700 to 1350 nm": 2.8}, "mean_interband_ε2_from_800_to_2500_nm": 36}, "ground_state": {"method": "r²SCAN", "program": "dft", "energy_above_hull_meV_per_atom": 0, "magnetic_order": "none"}, "notes_on_the_results": {"notes": ["The mean ε₁ first rises through zero at 0.37 eV, but with an ε₂ of 33 that is too damped to count as a plasmon. The mean ε has no plasmon up to 24 eV.", "Up to 8 eV, the mean ε₂ of the transitions between bands has local peaks of 49 at 1.0 eV and 44 at 2.2 eV. It is already over 1 at 0.3 eV, the lowest energy that is looked at, so no onset is given.", "The absorption of a small sphere of it in water has no strong, clear peak between 0.5 and 5 eV, but rises to 76 μm² per μm³ by 5 eV. The sphere's plasmon needs ε₁ near −3.5 and a small ε₂."]}, "run_times": {"this_property": ["r²SCAN single point with independent-particle optics (12 atoms, 324 k-points, 162-point k-mesh for the optics, 205 bands, k·p interpolation between the k-points): 3.3 min on 4 vCPUs (AMD EPYC)."]}}